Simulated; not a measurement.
{"formula": "Ba2FeN2", "space_group": "C2/m", "property": "infrared spectrum", "method": {"name": "r²SCAN+U (U = 2.5 eV on Fe), from the harmonic vibrations at Γ and the Born charges, with those charges from Berry phases, and with the electronic permittivity in HSE06", "program": "dft", "known_error": "In our tests of r²SCAN on 200 measured infrared and Raman lines of 41 crystals, half of the frequencies were within 1.6% and nine in ten within 7%, soft ones worst, but no intensity was compared with a measurement; none of those tests was on a magnet or was in r²SCAN+U."}, "notes": ["By symmetry, the optical modes are 10Ag + 5Bg, seen in Raman spectra alone; and 4Au + 8Bu, seen in infrared spectra alone.", "Only a few kinds of bond are examined in naming a mode's motion, so it may also stretch others.", "The lines are at their harmonic, transverse frequencies. Stability away from Γ wasn't calculated. Intensities are areas, averaged over directions and for a mole of the formula as it's written. A relative one has the largest as 100, and is null where symmetry forbids the line. Brackets give the direction of the field that is absorbed. Only the main shares of the kinetic energy are given.", "The remaining notes are on the crystal's structure and ground state.", "r²SCAN can choose the wrong magnetic order, or give one to a crystal that really has none.", "r²SCAN puts the magnetic metals Cr, Fe and Co too low in energy beside many of their compounds, so this crystal's energy above the hull may be too high."], "caution": "Some of these results are doubtful; see the notes after them.", "values": {"infrared_active_lines": 12, "strongest_line_cm-1": 502, "its_intensity_km_per_mol": 1045, "total_intensity_km_per_mol": 4483, "highest_polar_longitudinal_frequency_cm-1": 627, "lines": [{"frequency_cm-1": 62, "symmetry": "Bu (⊥ b)", "relative_intensity": 18, "raman_active": false, "kinetic_energy": "Ba 64%, Fe 24%"}, {"frequency_cm-1": 70, "symmetry": "Bg", "relative_intensity": null, "raman_active": true, "kinetic_energy": "Ba 73%, N 17%"}, {"frequency_cm-1": 76, "symmetry": "Ag", "relative_intensity": null, "raman_active": true, "kinetic_energy": "Ba 99%"}, {"frequency_cm-1": 87, "symmetry": "Ag", "relative_intensity": null, "raman_active": true, "kinetic_energy": "Ba 96%"}, {"frequency_cm-1": 94, "symmetry": "Bu (⊥ b)", "relative_intensity": 6, "raman_active": false, "kinetic_energy": "Ba 87%"}, {"frequency_cm-1": 98, "symmetry": "Bg", "relative_intensity": null, "raman_active": true, "kinetic_energy": "Ba 89%"}, {"frequency_cm-1": 102, "symmetry": "Ag", "relative_intensity": null, "raman_active": true, "kinetic_energy": "Ba 84%"}, {"frequency_cm-1": 109, "symmetry": "Au (∥ b)", "relative_intensity": 1, "raman_active": false, "kinetic_energy": "Ba 98%"}, {"frequency_cm-1": 127, "symmetry": "Bu (⊥ b)", "relative_intensity": 17, "raman_active": false, "kinetic_energy": "Ba 57%, Fe 32%"}, {"frequency_cm-1": 128, "symmetry": "Ag", "relative_intensity": null, "raman_active": true, "kinetic_energy": "Ba 96%"}, {"frequency_cm-1": 130, "symmetry": "Au (∥ b)", "relative_intensity": 27, "raman_active": false, "kinetic_energy": "Fe 55%, Ba 24%, N 22%", "motion": "shifts Fe₂N₄ groups"}, {"frequency_cm-1": 140, "symmetry": "Bg", "relative_intensity": null, "raman_active": true, "kinetic_energy": "N 40%, Ba 35%, Fe 24%", "motion": "turns Fe₂N₄ groups"}, {"frequency_cm-1": 148, "symmetry": "Bg", "relative_intensity": null, "raman_active": true, "kinetic_energy": "N 65%, Fe 33%", "motion": "turns Fe₂N₄ groups"}, {"frequency_cm-1": 176, "symmetry": "Bu (⊥ b)", "relative_intensity": 32, "raman_active": false, "kinetic_energy": "Fe 46%, Ba 36%, N 18%", "motion": "shifts Fe₂N₄ groups"}, {"frequency_cm-1": 180, "symmetry": "Ag", "relative_intensity": null, "raman_active": true, "kinetic_energy": "Fe 63%, Ba 21%, N 16%"}, {"frequency_cm-1": 199, "symmetry": "Au (∥ b)", "relative_intensity": 15, "raman_active": false, "kinetic_energy": "N 98%", "motion": "bends Fe₂N₄ groups"}, {"frequency_cm-1": 225, "symmetry": "Bg", "relative_intensity": null, "raman_active": true, "kinetic_energy": "N 74%, Fe 25%", "motion": "bends Fe₂N₄ groups"}, {"frequency_cm-1": 262, "symmetry": "Ag", "relative_intensity": null, "raman_active": true, "kinetic_energy": "Fe 57%, N 42%", "motion": "bends Fe₂N₄ groups"}, {"frequency_cm-1": 270, "symmetry": "Au (∥ b)", "relative_intensity": 19, "raman_active": false, "kinetic_energy": "N 72%, Fe 28%", "motion": "bends Fe₂N₄ groups"}, {"frequency_cm-1": 318, "symmetry": "Ag", "relative_intensity": null, "raman_active": true, "kinetic_energy": "N 72%, Fe 26%", "motion": "bends Fe₂N₄ groups"}, {"frequency_cm-1": 323, "symmetry": "Bu (⊥ b)", "relative_intensity": 64, "raman_active": false, "kinetic_energy": "N 93%", "motion": "bends Fe₂N₄ groups"}, {"frequency_cm-1": 403, "symmetry": "Ag", "relative_intensity": null, "raman_active": true, "kinetic_energy": "N 88%", "motion": "stretches Fe–N antisymmetrically"}, {"frequency_cm-1": 427, "symmetry": "Bu (⊥ b)", "relative_intensity": 35, "raman_active": false, "kinetic_energy": "N 79%, Fe 20%", "motion": "stretches Fe–N"}, {"frequency_cm-1": 502, "symmetry": "Bu (⊥ b)", "relative_intensity": 100, "raman_active": false, "kinetic_energy": "N 88%", "motion": "stretches Fe–N"}, {"frequency_cm-1": 534, "symmetry": "Bu (⊥ b)", "relative_intensity": 97, "raman_active": false, "kinetic_energy": "N 78%, Fe 22%", "motion": "stretches Fe–N"}, {"frequency_cm-1": 535, "symmetry": "Ag", "relative_intensity": null, "raman_active": true, "kinetic_energy": "N 75%, Fe 25%", "motion": "stretches Fe–N"}, {"frequency_cm-1": 561, "symmetry": "Ag", "relative_intensity": null, "raman_active": true, "kinetic_energy": "N 98%", "motion": "stretches Fe–N symmetrically"}]}, "structure": {"cell": {"a": 11.953, "b": 5.692, "c": 7.747, "beta": 126.61}, "sites": [["Ba", "4i", 0.0596, 0, 0.2939], ["Ba", "4i", 0.3147, 0, 0.9107], ["Fe", "4i", 0.3755, 0, 0.3698], ["N", "4i", 0.1929, 0, 0.1187], ["N", "4i", 0.4824, 0, 0.6699]], "relaxed_in": "r²SCAN", "starting_structure": "a calculated one from the Alexandria database"}, "ground_state": {"method": "r²SCAN", "program": "dft", "energy_above_hull_meV_per_atom": 43, "magnetic_order": "antiferromagnetic"}, "notes_on_the_results": {"notes": ["In r²SCAN the gap is under 0.3 eV, so the crystal was relaxed again in r²SCAN+U, with a U of 2.5 eV on Fe. These results are for that crystal, and the structure that is given is the one from which it began. The new cell is 1.7% larger, and its gap on the k-mesh is 0.82 eV. In our tests HSE06's electronic permittivity was 5% below the measured one in MnO, and 7 to 25% below PBEsol+U's in four oxides.", "The second strongest line, at 534 cm⁻¹, is 97% as strong as the strongest, so a small error could make them change places.", "The Born charges, as means over directions and each element's atoms, are 2.76 for Ba, 0.33 for Fe and −2.93 for N. A line's dipole needn't follow from the mean Born charges, since their principal values run from −1.43 to 2.16 for Fe and from −4.68 to −1.62 for N.", "The remaining notes are on the crystal's structure and ground state.", "Calculated moments can open a gap as narrow as this crystal's in one that is really a metal, as r²SCAN's do in TaSe₂, though a real gap may also be wider."]}, "run_times": {"this_property": ["r²SCAN+U single point, 4 runs (10 atoms, spin-polarised): from 16 s (30 k-points, light settings) to 23 s (45 k-points) on 4 vCPUs (Intel Xeon), summing to 78 s.", "r²SCAN+U single point, 2 runs (10 atoms, spin-polarised): 10 s (180 k-points) and 12 s (240 k-points) on 16 vCPUs (AMD EPYC).", "r²SCAN+U search for the lowest filling of the orbitals, 2 runs (10 atoms, 16 k-points, spin-polarised, light settings): 15 to 16 s each on 4 vCPUs (Intel Xeon).", "r²SCAN+U relaxation (10 atoms, 100 k-points, spin-polarised, 6 steps): 37 s on 16 vCPUs (Intel Xeon).", "r²SCAN+U single point with band energies, 3 runs (10 atoms, 180 k-points, spin-polarised): from 23 s (bands at 20 k-points) to 60 s (bands at 182 k-points) on 16 vCPUs (Intel Xeon), summing to 1.8 min.", "r²SCAN+U finite-difference Γ-point phonons with their ground state (10 atoms, 108 k-points, spin-polarised): 7.1 min on 16 vCPUs (Intel Xeon).", "r²SCAN+U single point with Berry-phase polarisation, 21 runs (10 atoms, 7×7×7 k-mesh, spin-polarised): 26 s to 1.7 min each on 16 vCPUs (Intel Xeon), summing to 19 min.", "HSE06 single point (10 atoms, 45 k-points, spin-polarised): 4.0 min on 16 vCPUs (Intel Xeon).", "HSE06 DFPT permittivity and Born charges with their ground state (10 atoms, 45 k-points, further k-points of its own for the field's response, spin-polarised): 12 min on 32 vCPUs (Intel Xeon).", "Together these used 15 vCPU-hours."]}}